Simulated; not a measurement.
{"formula": "C9H8OS", "space_group": "P2_12_12_1", "property": "Bader charges", "method": {"name": "r²SCAN+rVV10, with Bader's analysis of an all-electron density by linearised augmented plane waves (LAPW), on the structure that was relaxed by PAW", "program": "dft", "known_error": "We give no figure for the error by LAPW, which is used since the crystal has a C–C bond under 1.3 Å. How the electrons of a short C–C bond, triple or double, are divided between its two carbons is sensitive to the method and the basis, so those carbons' own charges are less sure than an element's mean."}, "notes": ["Sites are numbered by element in the order of the structure's list, and are given only where an element's atoms differ by 0.05 e or more.", "A Bader charge is not an oxidation state: in a salt it's usually smaller, and in an alloy it also counts how the atoms share the space.", "Our own script averages the atoms' charges, and gives any maximum of the density on a bond between two like atoms of a non-metal or metalloid to those atoms.", "The remaining notes are on the crystal's structure and ground state.", "In a crystal of molecules, the gap in r²SCAN+rVV10 was typically 35 to 45% narrower than by G₀W₀ in our tests."], "structure": {"cell": {"a": 5.624, "b": 10.84, "c": 13.028}, "sites": [["C", "4a", 0.0468, 0.2466, 0.0955], ["C", "4a", 0.0658, 0.1214, 0.0769], ["C", "4a", 0.1127, 0.5426, 0.3887], ["C", "4a", 0.1496, 0.793, 0.3502], ["C", "4a", 0.1737, 0.2881, 0.8151], ["C", "4a", 0.1679, 0.9218, 0.3326], ["C", "4a", 0.1717, 0.376, 0.5393], ["C", "4a", 0.1928, 0.4137, 0.8342], ["C", "4a", 0.1792, 0.0322, 0.3209], ["H", "4a", 0.0239, 0.2515, 0.7724], ["H", "4a", 0.0604, 0.4782, 0.806], ["H", "4a", 0.0652, 0.4405, 0.5841], ["H", "4a", 0.1843, 0.3092, 0.0693], ["H", "4a", 0.1408, 0.5983, 0.0411], ["H", "4a", 0.2195, 0.0849, 0.0368], ["H", "4a", 0.1431, 0.2824, 0.5674], ["H", "4a", 0.1908, 0.1307, 0.3129], ["O", "4a", 0.2358, 0.6844, 0.8472], ["S", "4a", 0.0747, 0.3804, 0.4077]], "relaxed_in": "r²SCAN+rVV10", "starting_structure": "a measured one from the Crystallography Open Database"}, "values": {"mean_charges_e": {"C": -0.08, "H": 0.09, "O": -1.34, "S": 1.33}, "charges_of_unlike_sites_e": {"C1": 0.01, "C2": -0.01, "C3": -0.2, "C4": 0.08, "C5": -0.01, "C6": -0.38, "C7": -0.15, "C8": 0.0, "C9": -0.03, "H1": 0.09, "H2": 0.08, "H3": 0.07, "H4": 0.05, "H5": 0.05, "H6": 0.05, "H7": 0.07, "H8": 0.24}, "mean_basin_volumes_Å3": {"C": 12.0, "H": 6.4, "O": 18.8, "S": 17.2}}, "ground_state": {"method": "r²SCAN+rVV10", "program": "dft", "energy_above_hull_meV_per_atom": 310, "magnetic_order": "none"}, "notes_on_the_results": {"notes": ["The remaining notes are on the crystal's structure and ground state.", "Its volume ends 8% smaller than in the measured structure from which it began. The calculation leaves out thermal and zero-point expansion."]}, "run_times": {"this_property": ["r²SCAN+rVV10 all-electron LAPW single point with Bader charges (76 atoms, 60 k-points): 28 min on 16 vCPUs (Intel Xeon)."]}}